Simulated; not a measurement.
{"formula": "ZnSe", "space_group": "F-43m", "property": "point defect", "of": {"defect": "O on Se's site"}, "method": {"name": "r²SCAN supercell at one k-point, searched from several starting structures in PBEsol, corrected for its size, and set against HSE06's band edges, with the energies of the states that are stable or nearly so from a larger supercell of 128 atoms", "program": "VASP 6.6.1, with our DFT code for the band edges and the permittivity, and pydefect 0.10.1 for the correction", "known_error": "This sort of defect wasn't checked systematically, but donors' levels deeper than 0.1 eV were 0.4 eV from measured ones on average, and anion vacancies' 0.6 eV; formation energies were 0.5 eV off for Schottky and Frenkel pairs, nearly all in halides, and a like calculation of neutral oxygen vacancies was 0.8 eV off; those tests had no larger supercell."}, "notes": ["O₂ is taken as no richer than at 1000 K and 1 bar, and all else is at 0 K.", "An electron that might trap itself beside it wasn't sought. Only the nearest neighbours are listed, so longer bonds may be left out. HSE06 often makes so wide a gap too narrow, by a few tenths of an eV or, in the widest, by over 2 eV, so levels may lie further from one edge or both than is given, and one just inside the true gap may be missed. The edges' error also passes into the formation energies of charged states, and of those with a shallow or localised carrier.", "The remaining notes are on the crystal's structure and ground state.", "The gap in r²SCAN is typically 20 to 30% too narrow, by our tests."], "caution": "Some of these results are doubtful; see the notes after them.", "values": {"host_band_gap_eV": 2.42, "stable_charges": [0], "transition_levels": [], "formation_energy_with_fermi_level_at_valence_band_top_eV": {"0": 1.03, "-1": 3.67}, "formation_energy_with_fermi_level_in_mid_gap_eV": 1.03, "growth_for_these_energies": {"favours_the_defect": "most", "chemical_potentials_from_elements_at_0_K_eV": {"O": -1.57, "Se": 0.0}, "in_equilibrium_with": ["solid ZnO from the Materials Project"]}}, "structure": {"cell": {"a": 5.666}, "sites": [["Zn", "4a", 0, 0, 0], ["Se", "4c", 0.25, 0.25, 0.25]], "relaxed_in": "r²SCAN", "starting_structure": "a measured one from the Crystallography Open Database"}, "ground_state": {"method": "r²SCAN", "program": "our DFT code", "energy_above_hull_meV_per_atom": 0, "magnetic_order": "none"}, "notes_on_the_results": {"notes": ["Charges from +2 to −2 were calculated, in a supercell of 54 atoms whose images lie 12.0 Å apart. There, at one mean-value k-point, away from Γ, VASP relaxed 15 defect structures with PBEsol, and then, with r²SCAN, the best at each charge that the defect held. A relaxation stops, often at its first step in the second functional, once it is predicted to gain under 4 meV more in the first or 8 meV in the second, and that gain is counted. One that runs out of steps may have up to 50 meV left. The size correction (after Kumagai and Oba) uses a static permittivity of 9.5.", "Aligned by the mean electrostatic potential, HSE06's valence-band top lies 0.33 eV below r²SCAN's, and its conduction-band bottom 0.21 eV above r²SCAN's, whose gap is 1.87 eV with the supercell's settings. Unless it is said below, a deep level stays put while those edges move, so its depth changes by that edge's shift.", "With r²SCAN, VASP also relaxed the states that are stable or nearly so in a larger supercell, of 128 atoms whose images lie 16.0 Å apart, and corrected them likewise. That changed their energies by −0.12 eV at 0 and −0.10 eV at −1. The results include those changes, while the structures and any other state's energy are the first cell's. Counting from the valence-band top, the first cell alone gave no level in the gap. A still larger cell might move the formation energy by up to as much again, either way.", "The defect is neutral at every Fermi level, with no level in the gap. No negative state was found to be stable in the gap (though the crossing (0/−1) lies only 0.22 eV inside the conduction band).", "At a charge of 0, it has 4 Zn at 2.09 Å, where Se had 4 Zn at 2.45 Å.", "These numbers aren't settled, and are only for information. With the Fermi level at the valence-band top, the formation energy came out at 7.25 eV at a charge of −2.", "With the Fermi level at the valence-band top, the formation energy is 2.68 eV at a charge of +2. By these runs that charge is never stable, and in a larger cell the defect may not keep it."]}, "run_times": {"this_property": ["Our DFT code, r²SCAN single point (2 atoms, 6×6×6 k-mesh): 4 s on 4 vCPUs (Intel Xeon).", "Our DFT code, HSE06 single point (2 atoms, 6×6×6 k-mesh): 4 s on 16 vCPUs (Intel Xeon).", "Our DFT code, r²SCAN single point with band energies (2 atoms, 7×7×7 k-mesh, bands at 4 k-points): 4 s on 4 vCPUs (Intel Xeon).", "Our DFT code, r²SCAN DFPT Γ-point phonons, permittivity and Born charges with their ground state (2 atoms, 7×7×7 k-mesh, 10×10×10 k-mesh for the density and further k-points of its own for the field's response): 21 s on 4 vCPUs (Intel Xeon).", "pydefect, finite-size charge corrections, 17 runs: 2 to 3 s each on 4 vCPUs, summing to 41 s.", "Its runs, timed or not, include those on the perfect crystal, and any on an element, but not those behind its hull of competing phases."]}}